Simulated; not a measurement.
{"formula": "Ti4CAs2P", "space_group": "P-3m1", "property": "plasma frequency and Fermi velocity", "method": {"name": "r²SCAN", "program": "The DFT code and BoltzTraP2 26.3.1", "known_error": "In our tests on 28 metals, its plasma frequencies missed the measured ones by 13% in the median and were mostly too high, most of all in the magnets Fe and FeSn, at 1.7 and 2.6 times the measured."}, "notes": ["BoltzTraP2 interpolated the bands from 558 irreducible k-points. The sums over the Fermi surface are at 300 K, without spin–orbit coupling. The plasma frequency is Drude's, unscreened. All electrons are taken to have one mean free path λ, which isn't calculated. Correlations that make electrons heavier are left out."], "values": {"plasma_frequency_eV": 3.16, "rms_fermi_velocity_1e5_m_per_s": 3.39, "resistivity_times_mean_free_path_1e-16_ohm_m2": 17.4, "lowest_plasma_frequency_eV": 2.51, "highest_plasma_frequency_eV": 3.45, "resistivity_times_mean_free_path_along_best_axis_1e-16_ohm_m2": 14.9, "resistivity_times_mean_free_path_along_worst_axis_1e-16_ohm_m2": 26.1}, "structure": {"cell": {"a": 3.379, "c": 11.904}, "sites": [["Ti", "2d", "1/3", "2/3", 0.0927], ["Ti", "2d", "1/3", "2/3", 0.3818], ["C", "1a", 0, 0, 0], ["As", "2d", "1/3", "2/3", 0.76], ["P", "1b", 0, 0, 0.5]], "relaxed_in": "r²SCAN", "starting_structure": "a calculated one from the Open Quantum Materials Database"}, "ground_state": {"method": "r²SCAN", "program": "dft", "energy_above_hull_meV_per_atom": 61, "magnetic_order": "none"}, "notes_on_the_results": {"notes": ["The plasma frequency is 3.45 eV in the ab plane and 2.51 along c, with a root mean square of 3.16. On their own k-mesh, these sums have 0.49 states per eV and atom at the Fermi level.", "The resistivity times λ is 14.9 × 10⁻¹⁶ Ω m² in the ab plane and 26.1 along c, with a harmonic mean of 17.4."]}, "run_times": {"this_property": ["r²SCAN single point with band energies (8 atoms, 576 k-points, bands at 88 k-points): 16 s on 4 vCPUs (Intel Xeon).", "r²SCAN single point with band energies, 4 runs (8 atoms, 576 k-points): from 9 s (bands at 220 k-points) to 19 s (bands at 320 k-points) on 16 vCPUs (Intel Xeon), summing to 63 s.", "BoltzTraP2, band interpolation and Boltzmann transport, 3 runs (8 atoms): from 3 s (7 bands, 88 irreducible k-points) to 4 s (8 bands, 558 irreducible k-points) on 4 vCPUs (AMD EPYC), summing to 11 s.", "Together these used 19 vCPU-minutes."]}}